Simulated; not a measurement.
{"formula": "La2ZrS5", "space_group": "Pnma", "property": "an insulator's quasiparticle gap, as photoemission measures it", "method": {"name": "G₀W₀, starting from the crystal as relaxed in r²SCAN", "program": "dft", "settings": {"start": "PBE"}, "as_run": ["G₀W₀ from PBE, by the DFT code, on the structure that r²SCAN relaxed in the DFT code, with the screening's full dependence on frequency and without spin–orbit coupling or phonons. G₀W₀'s gap includes the effect of the self-energy's off-diagonal terms."], "by_quantity": ["band gap, least direct gap: G₀W₀ from PBE"], "in_general": "One step of many-body perturbation theory corrects a starting functional's band edges for screened exchange and correlation. Excitons, phonons and spin–orbit coupling, which usually lower absorption edges, are left out. Started from r²SCAN it averaged 0.1 eV above 24 simple solids' measured gaps, and started from HSE06 0.3, scattering by 0.2. Those tests extrapolated the basis, where this calculation takes the DFT code's correction for it, and their errors needn't hold where compact d or f levels form a band edge. None of these tests had the self-energy's off-diagonal terms. The DFT code calculates the quasiparticle levels. Our own scripts extrapolate them in k-points, apply the DFT code's correction for the incomplete basis and the effect of its off-diagonal terms, interpolate the corrections onto the crystal's denser bands, and for heavy atoms may estimate spin–orbit coupling from its effect in r²SCAN.", "caveats": ["One step of GW depends on its start. From PBE it usually leaves gaps too narrow, most with shallow filled d levels, or where it more than doubles PBE's gap."]}, "caution": "Some of these results are doubtful; see the notes after them.", "structure": {"cell": {"a": 11.599, "b": 8.224, "c": 7.445}, "sites": [["La", "8d", 0.1724, 0.0013, 0.0529], ["Zr", "4c", 0.0093, 0.25, 0.5729], ["S", "4c", 0.0046, 0.25, 0.9417], ["S", "4c", 0.19, 0.25, 0.3576], ["S", "4c", 0.2932, 0.25, 0.8368], ["S", "8d", 0.0762, 0.5339, 0.6739]], "relaxed_in": "r²SCAN", "starting_structure": "a measured one from the Crystallography Open Database"}, "values": {"band_gap_by_G₀W₀_from_PBE_in_eV": 2.02, "least_direct_gap_by_G₀W₀_from_PBE_in_eV": 2.02, "excess_of_the_least_direct_gap_over_the_band_gap_by_G₀W₀_from_PBE_in_eV": 0}, "notes_on_the_results": {"notes": ["G₀W₀ from PBE, by the DFT code, on the structure that r²SCAN relaxed in the DFT code, with the screening's full dependence on frequency and without spin–orbit coupling or phonons. G₀W₀'s gap includes the effect of the self-energy's off-diagonal terms.", "Band gap by G₀W₀: 2.02 eV, direct, at Γ.", "In PBE, G₀W₀'s two edge states lie 1.10 eV apart. With bare exact exchange in place of PBE's exchange and correlation they would lie 8.3 eV apart, so screening and the bands' mixing together take back 6.3 eV. The quasiparticles' weights Z are 0.75 at the top and 0.77 at the bottom.", "Convergence: 8 k-points, with the screening and the empty bands cut off at 100 eV, give an unconverged 2.01 eV between the two states that form the edges once the basis is corrected, but before the bands mix. Extrapolating the mesh, from 4 and 8 points, changes that by +0.01 eV. The DFT code's own correction for the incomplete basis, taken from two further runs on that finer mesh, one without it and one with it and with the program's own choice of bands and screening cutoff, changes it by +0.11 eV. The self-energy's off-diagonal terms, which let the bands mix, are from one more run on that mesh, with more bands, and change the gap by −0.12 eV. The numerical error is about ±0.25 eV, mostly from the basis. That error's share from the basis isn't measured for this crystal, but is taken as 40% of the correction, and at least 0.25 eV. That of the mixing is taken as 1% of the gap.", "PBE can mix the empty f levels of La with the d levels, which the off-diagonal terms can undo. The weights Z, the gaps between the same states and any remark on the bands' order are for the states before they mix. The compact f levels of La converge very slowly with the basis in GW, so where they form a band edge, the gap rests on the DFT code's correction for that basis, and may be off by a few tenths of an eV. Spin–orbit coupling changes r²SCAN's gap by under 0.02 eV.", "The self-energy's off-diagonal terms, which G₀W₀ usually leaves out, are included here. They change its band gap by −0.12 eV, and that figure may be off by an amount that isn't measured for this crystal."], "on_the_method": {"caveats": ["PBE can mix the empty f levels of La with the d levels, which the off-diagonal terms can undo. The weights Z, the gaps between the same states and any remark on the bands' order are for the states before they mix. The compact f levels of La converge very slowly with the basis in GW, so where they form a band edge, the gap rests on the DFT code's correction for that basis, and may be off by a few tenths of an eV.", "The self-energy's off-diagonal terms, which G₀W₀ usually leaves out, are included here. They change its band gap by −0.12 eV, and that figure may be off by an amount that isn't measured for this crystal.", "The numerical error is about ±0.25 eV, mostly from the basis. That error's share from the basis isn't measured for this crystal, but is taken as 40% of the correction, and at least 0.25 eV. That of the mixing is taken as 1% of the gap."], "uncertainty_of_the_calculation": {"band gap": "0.25 eV"}}}, "run_times": {"this_calculation": ["G₀W₀@PBE quasiparticle energies with their ground state, 2 runs (32 atoms, 1,741 bands, 100 eV screening cutoff): 10 min (4 k-points) and 18 min (8 k-points) on 16 vCPUs (AMD EPYC).", "G₀W₀@PBE quasiparticle energies without the basis correction, with their ground state (32 atoms, 8 k-points, 1,741 bands, 100 eV screening cutoff): 1.7 min on 16 vCPUs (Intel Xeon).", "G₀W₀@PBE quasiparticle energies with the basis correction, with their ground state (32 atoms, 8 k-points, 1,082 bands, 101 eV screening cutoff): 85 s on 16 vCPUs (Intel Xeon).", "G₀W₀@PBE quasiparticle energies with the basis correction and off-diagonal terms, with their ground state (32 atoms, 8 k-points, 1,322 bands, 101 eV screening cutoff): 17 min on 16 vCPUs (Intel Xeon).", "r²SCAN single point with band energies (32 atoms, 18 k-points, bands at 1 k-point): 21 s on 4 vCPUs (AMD EPYC).", "r²SCAN+SOC single point with band energies (32 atoms, 18 k-points, with a search for the band edges over many further k-points): 54 s on 16 vCPUs (AMD EPYC).", "Together these used 13 vCPU-hours."]}}